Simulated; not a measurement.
{"film": "amorphous In–Zn oxide (In:Zn = 2:1)", "defect": "an added water molecule", "series": "Water molecules in amorphous In–Zn oxide (In:Zn = 2:1), from site to site", "method": "Plane-wave PAW DFT in our DFT code, at the one k-point (¼, ¼, ¼) and at the film's own fixed lattice. r²SCAN found the structures, with the middle of a smooth cutoff at 330 eV in the searches and then at 540 eV. HSE06, DD-PBE0 and HISS are single points at those structures, at 510 eV. DD-PBE0 has 1/ε∞ = 0.246 of exact exchange, by the film's calculated ε∞, and HISS is a double range-separated hybrid. An even number of electrons was relaxed without spin, and then tested for a lower magnetic state in r²SCAN, but not in the hybrids. \"HSE06, relaxed\" is no single point, but has each structure converged again in HSE06. At each charge DFT relaxed starting structures about the site. Where a first round of those gave a form of the wanted sort, with an even number of electrons, a learned potential proposed more. The lowest form of that sort was taken, which needn't be the lowest in the cell. Where hops were searched, it then settled, step by step, into any lower minimum that it reaches with its charge kept, either over less than 0.2 eV or, if that minimum is no hop away, by a way no higher than its lowest hop. The film wasn't annealed about it. Only the neutral molecule was searched, whole or split into two hydroxyls. For those, each H in turn was also tried on every O within 6 Å of the chosen one, so they needn't be neighbours. The first starts lay within about 3.5 Å of the chosen O, and were followed wherever they relaxed to. No dispersion correction was added, which would lower a molecule's energy in the film. Its turning and rattling are treated as harmonic vibrations, which is crude in a wide void. A formation energy counts from the free molecule at rest. The edges are from a 2×2×2 mesh through Γ. Electrons that spread over more than a quarter of the atoms are the band's, and give no value. Atoms' charges and spins, lengths and harmonic wavenumbers are r²SCAN's, the last with all but the defect's own atoms held. A free energy adds the ideal gases, those atoms' modes and an O₂'s spin states, less the chosen O's three modes for each O of the film that those atoms include or replace, and no other change in the film's vibrations or edges. To see whether the glass itself had relaxed, each of r²SCAN's forms was undone and relaxed, which can miss a gain. A form one hop away wasn't, and may include one. It's the end of a hop that was recorded, and others may end lower. In, Ga and Zn count as bonded to O, F or N within 2.65, 2.35 and 2.5 Å, and to Cl within 0.35 more. Two anions are bonded within 2.1 Å, or 2.3 with Cl. A metal's count of O leaves out an added O₂. Its bond to O is broken or made if it passes that length by 0.15 Å on both sides. Coordinates are in Å from the middle of the defect's anions, or from the O that has most of a lone hole, as are a form's distances to the chosen site and to other forms. The film's change leaves out any atom that is added or taken out, with its bonds.", "film's_making": "The film is modelled by 8 cubic, periodic and stoichiometric cells of 168 atoms, with no surface and no hydrogen of their own. A learned potential cooled each from a melt, at 30 K/ps from 1,900 to 700 K, at no pressure. Most compositions were cooled more slowly, but those like this one then tend to crystallise. r²SCAN relaxed the cells to zero pressure, though a cube keeps a shear stress of about 1 GPa, and aged them: it put a vacancy (neutral, and +2) or a proton at each O, or a hydride beside each metal atom, relaxed, undid that and relaxed again, and kept any form that was over 0.04 eV lower with no O–O or metal–metal bond. A wider search can still find lower ones. A sputtered or ALD film isn't made so, and its structure may differ.", "known_errors": "At 30 sites of ten such defects in three compositions, r²SCAN's search was repeated with up to twice the starts and other random shakes. Of their 55 forms, 51 kept their energy within 0.05 eV. The other four differed by 0.3 to 0.5 eV (20 to 35% of r²SCAN's mean gap), two each way, so a search can miss a lower form. In cells four times as large, relaxed again in r²SCAN at the lower cutoff and with no new search, 55 formation energies moved by 0.13 eV, and 39 levels by 0.12 (root mean squares; both about 9% of that gap). Those of charged added O, of two holes and of two trapped electrons moved by up to 0.5. At the same structures, 16 r²SCAN levels differed in VASP by 0.04 eV, and 47 formation energies by 0.08 (root mean squares; 3 and 6% of that gap).", "lab_check": "No energy or level of this defect in an amorphous film was compared with a measurement, so those and their trends with composition are unchecked. In crystals, the enthalpies of making Zn(OH)₂, GaOOH and In(OH)₃ from their metals' oxides and water vapour were compared with measured ones, at 298 K and with r²SCAN's harmonic modes. HSE06's were 20% off (0.14 eV for each H₂O; a root mean square), within our bar of 0.2 eV, DD-PBE0's 19%, HISS's 18% and r²SCAN's 6%. HSE06's changes between metals were off by 97% of the measured changes (0.2 eV), which misses our bar of 50%, mostly as it binds GaOOH's water too weakly. The other hybrids' were about as far off, and r²SCAN's by 25%.", "cell": {"atoms": "In48 Zn24 O96", "side_Å": 13.08, "film's_density_g/cm³": 6.48}, "site": "cell 8, site 117, an O that was chosen beside its cell's widest void, though its defect then led to a lower form of the cell", "cell's_gap_eV": {"r²SCAN": 0.85, "HSE06": 1.92, "DD-PBE0": 2.57, "HISS": 2.81, "HSE06, relaxed": 2.02}, "charges": [{"charge": "0", "starting_structures": "172", "it_is": "two hydroxyls", "its_anions": [{"atom": "O", "its_metals_(and_how_many_O_each_has)": "In at 2.26 Å (5 O), In at 2.27 Å (5 O), In at 2.31 Å (5 O)", "Bader_charge_e": -1.26}, {"atom": "O", "its_metals_(and_how_many_O_each_has)": "Zn at 1.99 Å (5 O), In at 2.18 Å (6 O), Zn at 2.25 Å (6 O)", "Bader_charge_e": -1.29}], "hydrogen": [{"nearest_O_Å": 0.978, "next_O_Å": 1.86, "between_those_O_Å": 2.75, "nearest_O's_metals": "Zn at 1.99 Å (5 O), In at 2.18 Å (6 O), Zn at 2.25 Å (6 O)", "other_H_Å": 6.247, "Bader_charge_e": 0.59}, {"nearest_O_Å": 0.985, "next_O_Å": 2.08, "between_those_O_Å": 3.0, "nearest_O's_metals": "In at 2.26 Å (5 O), In at 2.27 Å (5 O), In at 2.31 Å (5 O)", "other_H_Å": 6.247, "Bader_charge_e": 0.61}], "from_the_chosen_site_Å": 5.95, "film's_change": {"furthest_move": "In by 0.67 Å", "move_over_0.5_Å": "1 In, 1 Zn and 1 O", "bonds_broken": "3 Zn–O", "bonds_made": "1 In–O and 1 Zn–O"}, "atoms_within_3.5_Å_xyz": "In 1.07 0.91 0.10; O 0.01 -0.29 -1.38; O -0.45 0.61 1.48; O 2.23 -0.44 1.36; Zn -1.69 0.30 -2.05; In -0.29 -2.36 -1.34; O -0.16 -2.58 0.96; O 0.16 2.58 -0.96; In -0.95 -1.12 2.49; H -0.79 2.69 -0.78; O -3.02 0.54 -0.58; O 2.52 1.20 -1.44; Zn 0.66 1.52 -2.88", "its_own_atoms'_wavenumbers_cm⁻¹": [3438, 3409, 991, 983, 952, 850, 461, 418, 360, 314, 260, 256], "formation_energy_eV": {"r²SCAN": -1.92, "HSE06": -1.61, "DD-PBE0": -1.63, "HISS": -1.83, "HSE06, relaxed": -1.53}, "to_add_for_a_free_energy_eV": {"against": "0.01 bar of H₂O", "100 °C": 0.87}, "lowest_form_of_the_other_sort": {"it_is": "a whole molecule", "its_anions": [{"atom": "O", "its_metals_(and_how_many_O_each_has)": "Zn at 2.06 Å (5 O)", "Bader_charge_e": -1.29}], "hydrogen": [{"nearest_O_Å": 1.018, "next_O_Å": 1.64, "between_those_O_Å": 2.62, "nearest_O's_metals": "Zn at 2.06 Å (5 O)", "other_H_Å": 1.62, "Bader_charge_e": 0.64}, {"nearest_O_Å": 0.992, "next_O_Å": 1.69, "between_those_O_Å": 2.6, "nearest_O's_metals": "Zn at 2.06 Å (5 O)", "other_H_Å": 1.62, "Bader_charge_e": 0.62}], "from_the_chosen_site_Å": 5.33, "film's_change": {"furthest_move": "In by 0.75 Å", "move_over_0.5_Å": "1 In and 1 Zn", "bonds_broken": "2 Zn–O", "bonds_made": "1 In–O"}, "atoms_within_3.5_Å_xyz": "O 0.00 0.00 0.00; H 0.85 -0.51 -0.08; H -0.07 0.32 0.96; Zn 0.51 1.50 -1.31; O 1.79 -1.69 -0.83; O -0.64 1.07 2.30; Zn -1.74 1.97 0.91; Zn 0.31 -1.45 -2.37; O 1.92 -0.07 2.13; O -0.35 2.92 -0.16; In 0.58 -2.87 0.60; O 2.39 1.75 -0.54; O 1.27 0.33 -2.77; O -0.77 -2.22 2.01; Zn -2.24 0.76 -2.20; O -3.00 1.16 -0.40; O -1.58 -0.96 -2.72; O -0.54 -3.21 -1.11", "its_own_atoms'_wavenumbers_cm⁻¹": [3155, 2706, 1566, 1096, 1039, 660, 348, 256, 219], "formation_energy_eV": {"r²SCAN": -0.97, "HSE06": -0.69, "DD-PBE0": -0.7, "HISS": -0.89, "HSE06, relaxed": -0.62}, "to_add_for_a_free_energy_eV": {"against": "0.01 bar of H₂O", "100 °C": 0.84}}}], "two_hydroxyls_over_the_whole_molecule_eV": {"r²SCAN": -0.95, "HSE06": -0.92, "DD-PBE0": -0.92, "HISS": -0.94, "HSE06, relaxed": -0.91}, "notes": ["Adding this defect and undoing it lowered the cell by 0.18 eV in r²SCAN, so the search began again from the lower cell, in which the chosen O may have moved, and all values are counted from that.", "At charge 0, a lower form of at least one sort was kept from the search before that. Its film's change may include the difference between the two cells.", "HSE06's relaxation of the perfect film moved an atom by 0.5 Å, so its formation energies may include a change of the film's own."], "note_on_the_runs": "A run of rough relaxations has up to four, with the time of all and the steps of the longest.", "run_times": ["rough r²SCAN relaxations of a search, in our DFT code, 95 runs (168 to 171 atoms): 63 to 3,908 s each on 4 vCPUs (AMD EPYC, Intel Xeon).", "relaxations with a learned potential, and not DFT, 2 runs (171 atoms): 7 to 8 s each on one shared H100.", "r²SCAN relaxation and single point, in our DFT code, 5 runs (168 to 171 atoms): 185 to 524 s each on 8 vCPUs (AMD EPYC, Intel Xeon).", "single points in HSE06, DD-PBE0, HISS, with the search for lower states, in our DFT code, 3 runs (168 to 171 atoms): 39 to 51 s each on one H100.", "HSE06 relaxation and single point, in our DFT code, 3 runs (168 to 171 atoms): 22 to 24 s each on one H100.", "r²SCAN force constants by finite differences, in our DFT code, 3 runs (168 to 171 atoms): 177 to 1,527 s each on 8 vCPUs (AMD EPYC, Intel Xeon).", "the molecule H₂O in each method, with its modes, in our DFT code (3 atoms): 147 s on 8 vCPUs (AMD EPYC).", "single points in r²SCAN, HSE06, DD-PBE0, HISS, with the search for lower states, in our DFT code (168 atoms): 125 s on one H100.", "single points in HSE06, with the search for lower states, in our DFT code (168 atoms): 38 s on one H100."]}